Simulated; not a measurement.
{"formula": "C20H14Cl2", "space_group": "P2_1/c", "property": "effective masses", "method": {"name": "r²SCAN+rVV10 without spin–orbit coupling or phonons, as the bare bands' conductivity masses, averaged over each edge's carriers at 300 K", "program": "The DFT code and BoltzTraP2 26.3.1", "known_error": "We have no test on crystals of molecules or on bands as narrow as its electrons', whose masses depend strongly on the functional, and whose real carriers often hop as small polarons."}, "notes": ["A carrier's mass is the harmonic mean over directions.", "The distance to the next band is the least at one k-point, among the states within 0.1 eV of the edge.", "Coordinates of k are in the reciprocal axes of the conventional cell.", "The remaining notes are on the crystal's structure and ground state.", "In a crystal of molecules, the gap in r²SCAN+rVV10 was typically 35 to 45% narrower than by G₀W₀ in our tests."], "values": {"electron_mass_mₑ": 3.3, "electron_masses_by_direction_mₑ": {"along b": 2.3, "along c": 2.7, "normal to the bc plane": 9.9}, "electron_density_of_states_mass_mₑ": 4.4, "effective_density_of_conduction_states_at_300_K_per_cm3": 2.3e+20, "conduction_bottom_at": "near k = (0.52, 0, −0.25)", "distance_to_the_next_conduction_band_eV": 0.03, "hole_mass_mₑ": 2.3, "hole_masses_by_direction_mₑ": {"along c": 1.2, "along b": 2.3, "normal to the bc plane": 21}, "hole_density_of_states_mass_mₑ": 2.7, "effective_density_of_valence_states_at_300_K_per_cm3": 1.1e+20, "valence_top_at": "zone-boundary point k = (0.5, 0, 0)", "distance_to_the_next_valence_band_eV": 0.03}, "structure": {"cell": {"a": 8.94, "b": 12.547, "c": 6.49, "beta": 98.47}, "sites": [["C", "4e", 0.0117, 0.1616, 0.4806], ["C", "4e", 0.0329, 0.1086, 0.6744], ["C", "4e", 0.0731, 0.5035, 0.5576], ["C", "4e", 0.094, 0.5612, 0.7519], ["C", "4e", 0.1282, 0.6686, 0.1391], ["C", "4e", 0.1793, 0.1019, 0.7968], ["C", "4e", 0.1955, 0.0475, 0.981], ["C", "4e", 0.2374, 0.5712, 0.8743], ["C", "4e", 0.2516, 0.623, 0.0628], ["C", "4e", 0.3126, 0.1542, 0.724], ["H", "4e", 0.1078, 0.197, 0.4228], ["H", "4e", 0.1432, 0.7074, 0.2896], ["H", "4e", 0.293, 0.2395, 0.6954], ["H", "4e", 0.3079, 0.0424, 0.0694], ["H", "4e", 0.3377, 0.5381, 0.8239], ["H", "4e", 0.3365, 0.1199, 0.5772], ["H", "4e", 0.4138, 0.1457, 0.839], ["Cl", "4e", 0.4284, 0.632, 0.2153]], "relaxed_in": "r²SCAN+rVV10", "starting_structure": "a measured one from the Crystallography Open Database"}, "ground_state": {"method": "r²SCAN+rVV10", "program": "dft", "energy_above_hull_meV_per_atom": 128, "magnetic_order": "none"}, "run_times": {"this_property": ["r²SCAN+rVV10 single point with band energies, 7 runs (72 atoms, 12 k-points): from 12 s (bands at 1 k-point) to 2.5 min (bands at 260 k-points) on 16 vCPUs (Intel Xeon), summing to 9.7 min.", "BoltzTraP2, band interpolation and Boltzmann transport (72 atoms, 6 bands, 500 irreducible k-points): 13 s on 4 vCPUs (AMD EPYC).", "Together these used 2.6 vCPU-hours."]}}